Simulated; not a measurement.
{"formula": "VMnRuSi", "space_group": "F-43m", "property": "Bader charges", "method": {"name": "r²SCAN, with Bader's analysis of the density", "program": "our DFT code", "known_error": "In our tests on over 100 crystals, our DFT code's and VASP's mean charges of an element differed by 0.01 e in the median, and by about 0.3 e at most, in perchlorates, where our DFT code's match a calculation with all the electrons."}, "notes": ["A Bader charge is not an oxidation state: in a salt it's usually smaller, and in an alloy it also counts how the atoms share the space.", "Our own script averages the atoms' charges, and gives any maximum of the density on a bond between two like atoms of a non-metal or metalloid to those atoms.", "Electrons between the atoms, as in an electride, count as an atom's unless the density has a maximum there."], "values": {"mean_charges_e": {"V": 1.11, "Mn": -0.06, "Ru": -1.13, "Si": 0.08}, "mean_basin_volumes_Å3": {"V": 8.8, "Mn": 11.1, "Ru": 16.2, "Si": 11.7}}, "structure": {"cell": {"a": 5.762}, "sites": [["V", "4a", 0, 0, 0], ["Mn", "4c", 0.25, 0.25, 0.25], ["Ru", "4d", 0.75, 0.75, 0.75], ["Si", "4b", 0.5, 0.5, 0.5]], "relaxed_in": "r²SCAN", "starting_structure": "a calculated one from the Open Quantum Materials Database"}, "ground_state": {"method": "r²SCAN", "program": "our DFT code", "energy_above_hull_meV_per_atom": 3, "magnetic_order": "none"}, "run_times": {"this_property": ["Our DFT code, r²SCAN single point with Bader charges (4 atoms, 16×16×16 k-mesh): 17 s on 4 vCPUs (AMD EPYC)."]}}